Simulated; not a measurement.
{"material": "amorphous SiO₂/largely crystalline HfO₂ with an oxide layer of 75% Zr and 25% Pm", "family": "dipole layers between amorphous silica and largely crystalline hafnia", "design": {"dopant": "Zr", "codopant": "Pm", "share": 25}, "added_cations_1e14_per_cm2": {"Pm": 1.81, "Zr": 5.44}, "method": "Learned potentials made this structure. NEP89 quenched the two films, and PET-MAD relaxed them, and then, with every mass set to 25 u, melted the middle of the stack at 5000 K, held it at 3200 K for 4.5 ps, cooled it to 1400 K in 9 ps and then to 100 K, and relaxed it. r²SCAN in our DFT code at 500 eV (PAW, Γ point, dipole correction) then relaxed it for up to 12 steps, towards 0.12 eV/Å. Atoms tagged 0 stayed where the potentials put them, and those tagged 2 moved as one body. The undoped stacks' and crystalline oxides' values were calculated beforehand in our DFT code, with the same PAW files. A threshold shift is the vacuum step of a blank, which is the same stack with a layer of HfO₂, less this stack's. The learned potential is poor for open 4f shells, so it melted La in place of Pm, and only the DFT relaxation tells the two apart. There Pm is trivalent, with its 4f electrons held in the core, so their levels are left out of the gap.", "check_against_measurements": "This method missed its check: for six elements, differences between mean shifts were 0.32 V off, where 0.25 was allowed and predicting no change gives 0.44. That supports a large change's direction, and not its size. The other quantities are unchecked. No measured shift was compared for Pm. No measured shift was compared for Zr.", "limits": "There is no silicon channel, gate metal or fixed charge, and the layer was put at the interface by hand. The potentials have no explicit long-range electrostatics. PET-MAD's energies favour large dipoles more than r²SCAN's do, so it probably exaggerates differences between layers. The slab's free faces can set its gap. The melt's height is fixed by an assumed volume for each oxide, which the added thickness mostly repeats.", "note": "This is one small glass. Its step scatters from glass to glass by 0.6 to 1.2 V, depending on the layer, so only the mean of many is a prediction. A state's shares are as our DFT code divides it among the atoms, and another division would give other shares.", "caution": "Some of these results are doubtful; see the notes after them.", "zero_of_the_shifts": "The blank only adds HfO₂ to HfO₂, which should shift nothing, yet its vacuum step lies 0.26 ± 0.05 V from that of the stack with no layer, for an unknown cause. So the zero of these shifts is unsure by about that much, and those from the blank were mostly more negative than the measured ones. This layer's mean shift is negative from the blank and positive from the stack with no layer, so the calculation doesn't show which way it moves a threshold.", "threshold_shift_of_all_cells_V": {"mean": -0.224, "standard_error": 0.069, "cells": 126, "mean_from_the_stack_with_no_layer": 0.037}, "r2SCAN": {"vacuum_step_hafnia_less_silica_eV": -1.058, "slab_gap_eV": 4.394, "highest_filled_state_shares": {"O": 0.95, "Si": 0.0, "Hf": 0.03, "Zr": 0.02, "Pm": 0.0}, "lowest_empty_state_shares": {"O": 0.39, "Si": 0.0, "Hf": 0.58, "Zr": 0.02, "Pm": 0.0}, "threshold_shift_V": -0.501, "largest_force_left_eV_per_angstrom": 0.092, "dopants": {"Pm": {"effective_coordination_number": 5.83, "oxygen_bond_angstrom": 2.368, "share_of_its_oxygens_on_Si": 0.31, "share_of_its_oxygens_on_Hf": 0.62}, "Zr": {"effective_coordination_number": 5.23, "oxygen_bond_angstrom": 2.077, "share_of_its_oxygens_on_Si": 0.38, "share_of_its_oxygens_on_Hf": 0.54}}, "Si_O_Si_bridges": 43, "oxygens_on_one_Si": 10, "O_O_bonds": 0}, "structure_from_the_learned_potentials": {"cell_angstrom": [10.5, 10.5, 29.0], "elements": "O O Si O O O O Si Si O O Si O O O Si O O Si Si Si O O Si O O O Si O O Si Si O O O O O Si Si O O O Si Si O O Si O O Si O O O O O O O O O Si O Si Si O O O O Si Si O O Si O Hf O Hf O Hf Hf O O Hf Hf O O O O Hf O O O O O O O Hf O Hf O Hf O Hf O O Hf O O Hf O O O Hf O Hf O O O O O Hf O O O Hf O O O O Hf Hf O Hf Hf Hf O O O Hf O O O O O Hf O O O O Zr O Zr O Zr O O O Pm Zr Zr O O Zr Pm O O O O", "tags": "01110100010100111001001000001100110001001010111011101010000110101111011111221112112122221122211211111212211122222222111112111212122112122221122211111111111111111111111", "positions_angstrom": [[2.293, 9.936, 7.15], [7.346, 10.488, 10.356], [2.473, 4.859, 14.212], [2.446, 5.624, 10.782], [10.026, 10.475, 7.355], [9.028, 8.348, 10.664], [7.614, 9.796, 6.046], [3.198, 8.731, 6.556], [0.568, 2.601, 8.623], [4.29, 1.637, 12.555], [9.346, 1.275, 5.258], [4.038, 0.275, 11.702], [1.461, 1.271, 8.631], [9.196, 4.045, 5.39], [5.376, 4.0, 12.932], [6.625, 6.433, 9.699], [7.272, 8.799, 12.488], [6.15, 9.936, 8.202], [1.002, 10.329, 8.05], [4.09, 3.207, 12.313], [3.392, 6.002, 7.432], [3.493, 7.612, 7.708], [2.78, 3.694, 13.139], [0.441, 7.893, 5.755], [5.853, 1.203, 6.24], [0.282, 7.858, 7.397], [1.754, 5.787, 7.498], [6.083, 5.442, 6.697], [8.177, 5.973, 10.404], [4.746, 0.4, 10.253], [0.398, 6.431, 8.207], [9.341, 2.633, 6.179], [5.808, 5.471, 10.671], [3.804, 3.42, 10.723], [2.081, 8.043, 5.483], [0.166, 2.857, 7.081], [4.703, 9.292, 6.074], [2.931, 4.4, 9.781], [6.062, 10.117, 6.585], [10.09, 9.16, 5.174], [9.322, 4.069, 11.792], [6.029, 2.026, 8.701], [1.686, 6.587, 11.87], [9.2, 10.286, 5.95], [0.902, 9.528, 9.513], [1.531, 3.741, 9.269], [1.328, 9.549, 11.09], [9.614, 5.577, 7.612], [2.45, 0.164, 11.396], [10.039, 0.417, 13.198], [9.769, 2.459, 9.599], [6.267, 6.156, 8.14], [1.119, 4.492, 14.966], [4.55, 5.86, 6.231], [1.981, 8.106, 11.459], [10.116, 6.56, 5.244], [7.469, 5.895, 5.924], [5.995, 3.833, 6.701], [8.076, 2.392, 7.159], [6.097, 0.529, 9.409], [2.326, 6.291, 13.372], [9.087, 5.544, 6.035], [9.073, 2.645, 11.037], [3.85, 4.76, 8.402], [0.139, 9.787, 12.205], [0.016, 6.475, 12.098], [6.538, 7.996, 10.036], [9.551, 6.834, 10.813], [6.465, 2.39, 7.183], [0.665, 1.065, 14.18], [0.23, 6.577, 9.741], [7.526, 8.966, 10.922], [4.825, 4.541, 18.151], [7.93, 0.545, 19.645], [4.625, 0.473, 21.816], [8.117, 1.735, 23.395], [9.824, 2.292, 16.193], [1.242, 5.703, 19.697], [4.463, 0.459, 16.264], [6.363, 2.886, 23.824], [2.945, 1.799, 19.69], [6.755, 7.704, 17.496], [9.863, 4.321, 22.293], [9.773, 1.834, 19.726], [4.624, 5.723, 21.811], [9.87, 0.444, 23.77], [1.114, 0.478, 21.812], [4.619, 6.982, 23.392], [1.275, 9.975, 18.1], [9.894, 9.84, 16.465], [9.872, 8.136, 23.822], [8.12, 8.451, 22.009], [4.622, 8.45, 22.004], [6.307, 9.874, 20.209], [8.166, 4.283, 18.225], [4.618, 1.735, 23.395], [7.909, 1.626, 17.768], [4.704, 5.768, 19.7], [6.143, 0.563, 15.197], [6.398, 3.185, 18.163], [4.294, 9.889, 18.006], [1.114, 1.736, 23.394], [0.79, 7.508, 18.964], [1.114, 3.202, 22.003], [1.116, 6.986, 23.389], [5.394, 7.085, 14.319], [7.715, 4.784, 13.799], [9.822, 3.088, 18.162], [6.374, 0.445, 23.767], [4.617, 3.197, 22.0], [2.866, 5.693, 23.755], [9.87, 9.573, 22.296], [8.113, 5.728, 21.812], [2.865, 4.316, 22.29], [8.114, 3.201, 22.005], [1.108, 5.726, 21.809], [8.669, 7.13, 18.337], [2.881, 4.533, 20.134], [6.421, 4.497, 20.167], [9.904, 8.78, 18.273], [2.098, 7.888, 16.585], [2.867, 8.133, 23.821], [2.83, 9.772, 20.17], [4.648, 0.634, 19.663], [2.776, 1.431, 15.99], [6.368, 5.693, 23.768], [9.876, 4.837, 20.185], [6.367, 8.135, 23.826], [2.774, 8.483, 18.398], [6.373, 9.568, 22.298], [8.125, 0.478, 21.814], [1.237, 0.768, 19.705], [8.05, 5.699, 19.68], [6.366, 4.32, 22.295], [4.863, 1.801, 17.793], [9.865, 2.887, 23.822], [2.867, 0.444, 23.763], [8.119, 6.983, 23.396], [2.866, 2.885, 23.82], [3.098, 6.958, 19.626], [9.801, 9.77, 20.031], [1.119, 8.453, 21.998], [9.864, 5.694, 23.765], [2.87, 9.569, 22.296], [4.615, 7.4, 17.355], [9.656, 1.655, 12.185], [1.046, 1.926, 17.947], [8.749, 0.211, 14.155], [0.816, 0.812, 16.216], [6.279, 3.414, 16.116], [5.953, 8.998, 13.982], [3.697, 5.137, 15.278], [7.135, 4.47, 11.85], [7.445, 2.688, 11.006], [0.852, 4.515, 18.109], [4.65, 9.591, 12.565], [2.913, 3.338, 17.672], [7.987, 0.193, 16.103], [3.686, 7.336, 15.591], [6.341, 6.948, 19.414], [7.112, 8.834, 15.812], [6.08, 4.99, 15.017], [9.798, 3.522, 14.125], [6.352, 1.864, 19.804], [7.901, 9.603, 18.098], [4.134, 9.265, 15.202], [6.899, 6.104, 16.419]]}, "structure_after_r2SCAN": {"cell_angstrom": [10.5, 10.5, 29.0], "elements": "O O Si O O O O Si Si O O Si O O O Si O O Si Si Si O O Si O O O Si O O Si Si O O O O O Si Si O O O Si Si O O Si O O Si O O O O O O O O O Si O Si Si O O O O Si Si O O Si O Hf O Hf O Hf Hf O O Hf Hf O O O O Hf O O O O O O O Hf O Hf O Hf O Hf O O Hf O O Hf O O O Hf O Hf O O O O O Hf O O O Hf O O O O Hf Hf O Hf Hf Hf O O O Hf O O O O O Hf O O O O Zr O Zr O Zr O O O Pm Zr Zr O O Zr Pm O O O O", "tags": "01110100010100111001001000001100110001001010111011101010000110101111011111221112112122221122211211111212211122222222111112111212122112122221122211111111111111111111111", "positions_angstrom": [[2.293, 9.936, 7.15], [7.245, 10.487, 10.4], [2.328, 4.713, 14.098], [2.417, 5.603, 10.764], [10.026, 10.475, 7.355], [8.968, 8.358, 10.534], [7.614, 9.796, 6.046], [3.198, 8.731, 6.556], [0.568, 2.601, 8.623], [4.274, 1.569, 12.493], [9.346, 1.275, 5.258], [3.993, 0.231, 11.612], [1.461, 1.271, 8.631], [9.196, 4.045, 5.39], [5.313, 3.943, 12.851], [6.571, 6.442, 9.7], [7.268, 8.638, 12.431], [6.15, 9.936, 8.202], [1.002, 10.329, 8.05], [4.045, 3.133, 12.235], [3.392, 6.002, 7.432], [3.493, 7.612, 7.708], [2.696, 3.596, 13.002], [0.441, 7.893, 5.755], [5.853, 1.203, 6.24], [0.282, 7.858, 7.397], [1.754, 5.787, 7.498], [6.083, 5.442, 6.697], [8.122, 5.985, 10.394], [4.634, 0.417, 10.14], [0.398, 6.431, 8.207], [9.341, 2.633, 6.179], [5.742, 5.499, 10.674], [3.798, 3.371, 10.648], [2.081, 8.043, 5.483], [0.166, 2.857, 7.081], [4.703, 9.292, 6.074], [2.918, 4.389, 9.765], [6.062, 10.117, 6.585], [10.09, 9.16, 5.174], [9.284, 4.052, 11.748], [6.029, 2.026, 8.701], [1.622, 6.562, 11.832], [9.2, 10.286, 5.95], [0.902, 9.494, 9.476], [1.513, 3.749, 9.255], [1.299, 9.512, 11.054], [9.614, 5.577, 7.612], [2.392, 0.139, 11.385], [9.91, 0.362, 13.049], [9.739, 2.469, 9.542], [6.267, 6.156, 8.14], [0.93, 4.351, 14.747], [4.55, 5.86, 6.231], [1.958, 8.078, 11.44], [10.116, 6.56, 5.244], [7.469, 5.895, 5.924], [5.995, 3.833, 6.701], [8.076, 2.392, 7.159], [6.043, 0.532, 9.399], [2.236, 6.21, 13.334], [9.087, 5.544, 6.035], [9.011, 2.66, 10.954], [3.85, 4.76, 8.402], [0.054, 9.729, 12.098], [-0.048, 6.509, 12.066], [6.461, 8.007, 9.984], [9.497, 6.857, 10.777], [6.465, 2.39, 7.183], [0.527, 1.034, 14.016], [0.2, 6.575, 9.734], [7.464, 8.938, 10.877], [4.61, 4.355, 17.885], [7.762, 0.386, 19.396], [4.439, 0.262, 21.533], [7.931, 1.524, 23.112], [9.621, 2.152, 16.014], [1.067, 5.529, 19.416], [4.285, 0.326, 16.022], [6.177, 2.675, 23.541], [2.764, 1.582, 19.446], [6.533, 7.633, 17.331], [9.678, 4.109, 22.01], [9.575, 1.662, 19.526], [4.439, 5.511, 21.528], [9.684, 0.233, 23.486], [0.928, 0.267, 21.529], [4.433, 6.771, 23.109], [1.123, 9.808, 17.822], [9.733, 9.708, 16.211], [9.687, 7.924, 23.539], [7.935, 8.24, 21.726], [4.436, 8.238, 21.721], [6.128, 9.662, 19.915], [7.977, 4.132, 17.963], [4.432, 1.524, 23.112], [7.73, 1.49, 17.57], [4.511, 5.599, 19.411], [5.993, 0.407, 15.011], [6.209, 3.026, 17.958], [4.141, 9.716, 17.731], [0.929, 1.524, 23.111], [0.616, 7.325, 18.67], [0.928, 2.991, 21.72], [0.931, 6.774, 23.106], [5.251, 6.919, 14.141], [7.645, 4.66, 13.765], [9.651, 2.969, 17.996], [6.188, 0.233, 23.484], [4.431, 2.985, 21.717], [2.681, 5.482, 23.471], [9.684, 9.361, 22.013], [7.927, 5.517, 21.529], [2.68, 4.104, 22.007], [7.929, 2.99, 21.722], [0.923, 5.515, 21.526], [8.462, 7.012, 18.13], [2.695, 4.324, 19.842], [6.228, 4.314, 19.878], [9.746, 8.605, 17.984], [1.902, 7.735, 16.321], [2.682, 7.922, 23.537], [2.65, 9.561, 19.894], [4.49, 0.432, 19.403], [2.602, 1.332, 15.841], [6.182, 5.482, 23.485], [9.691, 4.609, 19.876], [6.182, 7.923, 23.543], [2.609, 8.289, 18.136], [6.187, 9.357, 22.015], [7.939, 0.266, 21.531], [1.035, 0.55, 19.456], [7.857, 5.537, 19.402], [6.18, 4.108, 22.012], [4.698, 1.632, 17.575], [9.679, 2.675, 23.539], [2.682, 0.232, 23.48], [7.933, 6.771, 23.113], [2.68, 2.673, 23.537], [2.887, 6.763, 19.388], [9.668, 9.583, 19.755], [0.934, 8.241, 21.715], [9.678, 5.483, 23.481], [2.685, 9.357, 22.012], [4.381, 7.246, 17.158], [9.539, 1.611, 12.061], [0.829, 1.759, 17.77], [8.603, 0.156, 13.965], [0.651, 0.69, 16.031], [6.144, 3.237, 15.919], [5.844, 8.82, 13.837], [3.537, 4.968, 15.171], [7.086, 4.471, 11.812], [7.387, 2.731, 10.901], [0.732, 4.337, 17.841], [4.645, 9.504, 12.369], [2.742, 3.075, 17.625], [7.835, 0.101, 15.905], [3.485, 7.186, 15.34], [6.143, 6.777, 19.202], [6.988, 8.69, 15.613], [5.934, 4.855, 14.912], [9.645, 3.359, 14.016], [6.171, 1.678, 19.597], [7.754, 9.478, 17.848], [3.969, 9.12, 14.973], [6.678, 5.998, 16.328]]}, "notes_on_the_results": {"known_limit": "Where our DFT code holds a lanthanide's 4f shell in the core, it uses pslibrary's PAW files with an added f projector. That projector was set by agreement with VASP, so a repeat in VASP isn't wholly independent. "}, "run_times": ["melt and quench of 2 cells with the learned potential PET-MAD, 64 runs (167 atoms): 2,367 to 5,759 s each on 4 vCPUs (AMD EPYC, Intel Xeon).", "r²SCAN relaxation in our DFT code, 127 runs (167 atoms): 127 to 958 s each on 16 vCPUs (AMD EPYC, Intel Xeon).", "HSE06 single point in our DFT code, 4 runs (167 atoms): 510 to 1,216 s each on 16 vCPUs (AMD EPYC, Intel Xeon)."]}